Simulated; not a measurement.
{"formula": "TlAg2NiF8", "space_group": "P2/m", "property": "magnetic ground state among collinear orders", "method": {"name": "r²SCAN+U (U = 2.4 eV on Ni)", "program": "dft", "known_error": "On oxides and halides with a U in our tests, it told rightly whether a magnet has a net moment or is an antiferromagnet in 158 of 184, missed measured ordered moments by 0.3 μB on average, and gave an order to 10 of 11 that really have none. Its competing phases and elements may have used any of our builds. Put on one zero, their energies agreed within 0.13 meV per atom in nine of ten, but about one magnetic run in fifty ended in another state."}, "notes": ["The moments are spins alone, and a site's is that within a sphere whose radius is about 0.4 of its atom's shortest bond.", "A label such as F1 counts that element's sites, in the structure's order.", "The values with spin–orbit coupling rest on a further run, with no atom moved and the spins started along c. All the others leave it out."], "caution": "Some of these results are doubtful; see the notes after them.", "values": {"magnetic_order": "antiferromagnetic", "kind_of_order_is_decided_in_this_method": false, "net_moment_μB_per_formula_unit": 0.0, "site_moments_μB": {"Ag": [0.32, -0.32], "Ni": [1.71, -1.71], "F1": [0.08, -0.08], "F2": [0.06, -0.06]}, "with_spin_orbit": {"sizes_of_spin_moments_μB": {"Ag": 0.31, "Ni": 1.71}}, "without_it_on_the_same_k_points": {"sizes_of_spin_moments_μB": {"Ag": 0.32, "Ni": 1.71}}, "list_of_orders": [{"order": "the ground state's order (spins opposed in all of the Ni–Ni pairs at 5.05 Å, all at 5.22 Å and none at 6.67 Å)", "energy_meV_per_magnetic_atom": -38}, {"order": "parallel spins on Ni with Ag opposed", "energy_meV_per_magnetic_atom": -37}, {"order": "spins opposed in all of the Ni–Ni pairs at 5.05 Å, all at 5.22 Å and all at 6.67 Å", "energy_meV_per_magnetic_atom": -21}, {"order": "spins opposed in none of the Ni–Ni pairs at 5.05 Å, all at 5.22 Å and all at 6.67 Å", "energy_meV_per_magnetic_atom": -20}, {"order": "parallel spins", "energy_meV_per_magnetic_atom": 0}]}, "structure": {"cell": {"a": 5.167, "b": 6.637, "c": 5.178, "beta": 93.76}, "sites": [["Tl", "1a", 0, 0, 0], ["Ag", "2l", 0.5, 0.268, 0.5], ["Ni", "1b", 0, 0.5, 0], ["F", "2m", 0.3359, 0, 0.2839], ["F", "2n", 0.3041, 0.5, 0.2486], ["F", "4o", 0.1496, 0.2645, 0.8057]], "relaxed_in": "r²SCAN+U (U = 2.4 eV on Ni)", "starting_structure": "a calculated one from the Alexandria database"}, "ground_state": {"method": "r²SCAN+U", "program": "dft", "energy_above_hull_meV_per_atom": 43}, "notes_on_the_results": {"notes": ["By their coarse meshes of k-points, the list's energies can be several meV off.", "The magnetic order is undecided, since the lowest states are too close to rank with confidence. One of them has a net moment of 1.0 μB per formula unit, and the values are for another. Spins are opposed in all of the Ni–Ni pairs at 5.17 Å and in none at 6.64 Å. The spins form alternating (1 0 −1) layers, 3.8 Å apart.", "This is the lowest state found from ten collinear starts. The list's distances and energies, per Ni, are from rougher runs with fewer k-points, on the structure relaxed from parallel spins. With the two compared states relaxed and with the full k-points, this state lies 0.5 meV per Ni below the state whose large Ni spins are parallel. The list leaves out further states, from −20 up.", "The electrons with a U may settle in several states, and this is the lowest that a search found in this cell.", "The crystal has moments on Ag, which has no U, and in our tests on such compounds so narrow a gap in r²SCAN+U was typically a seventh of HSE06's."]}}